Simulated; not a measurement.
{"formula": "LaCuMgS3", "space_group": "P2_1/m", "property": "phonon spectrum", "method": {"name": "harmonic phonons by finite displacements in r²SCAN", "program": "The DFT code for the forces and phonopy 4.13 for the interpolation, with our own scripts for the force constants and sums", "known_error": "In our tests of r²SCAN on insulators without moments, the highest optical frequency at Γ, without any longitudinal shift, was typically 1.3% from the measured one (91 crystals) and the entropy at 298 K 1.2% (62), with nine in ten within about 6 and 4%, but one soft polar mode was 30% too low."}, "notes": ["The force constants are from frozen waves at 8 distinct wavevectors, on a superlattice that is at least 7 Å across.", "The LO–TO splitting is from Born charges and ε∞ found by perturbation theory with r²SCAN.", "The optical frequencies at Γ are without the shift of the longitudinal modes.", "On a superlattice under 10 Å across the displacements may be off by 5% or more, since it has few of the long waves on which they rest.", "The sums over the modes are given whether or not the crystal survives to each temperature, and leave out anharmonicity and thermal expansion.", "An instability between the calculated wavevectors could be missed, as could a weak one to a uniform strain.", "The Debye temperature is that of a Debye spectrum with the same mean frequency, and can lie far from the usual one, which rests on the sound waves.", "The dispersion's lines are in the reciprocal axes of the conventional cell, and run from Γ up to the wave that doubles the primitive cell. A point with * is interpolated, which is least sure for the lowest branches, and can make a real mode imaginary. At ζ = 0 the longitudinal modes have their shift for that direction. On a superlattice under 10 Å across, a low mode with * can be off by half or more, as one was in our test of HfVGe.", "Wavevectors q are in the reciprocal axes of the conventional cell.", "The remaining notes are on the crystal's structure and ground state.", "r²SCAN puts Cu's and Ag's filled d levels too high, so such a compound's gap is typically 0.6 to 1.1 eV too narrow, and can close."], "structure": {"cell": {"a": 7.75, "b": 3.856, "c": 8.383, "beta": 103.92}, "sites": [["La", "2e", 0.1933, 0.25, 0.2411], ["Cu", "2e", 0.0847, 0.25, 0.585], ["Mg", "2e", 0.662, 0.25, 0.1538], ["S", "2e", 0.1021, 0.25, 0.8639], ["S", "2e", 0.5645, 0.25, 0.8417], ["S", "2e", 0.7679, 0.25, 0.4789]], "relaxed_in": "r²SCAN", "starting_structure": "a calculated one from the Alexandria database"}, "values": {"has_imaginary_modes": false, "highest_frequency_cm-1": 341, "optical_frequencies_at_gamma_cm-1": [70, 75, 76, 80, 94, 117, 118, 125, 128, 136, 138, 148, 167, 177, 185, 188, 197, 197, 209, 221, 231, 231, 234, 238, 245, 250, 255, 274, 281, 286, 299, 305, 312], "highest_longitudinal_frequency_at_gamma_cm-1": 341, "frequencies_at_zone_boundary_cm-1": {"q = (1/2, 0, 1/2)": [36, 58, 68, 70, 72, 81, 97, 113, 118, 120, 125, 125, 129, 137, 142, 165, 174, 183, 186, 195, 199, 199, 215, 233, 234, 238, 240, 243, 249, 263, 285, 289, 305, 311, 328, 330], "q = (0, 0, 1/2)": [46, 52, 52, 55, 76, 86, 87, 99, 111, 114, 127, 128, 129, 132, 148, 164, 179, 182, 194, 197, 204, 216, 216, 231, 232, 237, 244, 245, 254, 259, 281, 288, 293, 302, 312, 340], "q = (1/2, 0, 0)": [49, 51, 58, 69, 69, 82, 88, 100, 117, 119, 123, 135, 136, 136, 141, 158, 175, 188, 193, 195, 195, 213, 215, 224, 233, 244, 246, 249, 257, 263, 284, 286, 303, 307, 314, 340], "q = (0, 1/2, 0)": [72, 72, 84, 84, 91, 91, 109, 109, 128, 128, 136, 136, 151, 151, 179, 179, 196, 196, 209, 209, 229, 229, 236, 236, 244, 244, 251, 251, 267, 267, 279, 279, 290, 290, 305, 305], "q = (1/2, 1/2, 0)": [74, 74, 83, 83, 93, 93, 109, 109, 126, 126, 146, 146, 154, 154, 180, 180, 191, 191, 214, 214, 220, 220, 234, 234, 244, 244, 255, 255, 267, 267, 279, 279, 292, 292, 300, 300], "q = (0, 1/2, 1/2)": [75, 75, 83, 83, 95, 95, 106, 106, 125, 125, 137, 137, 152, 152, 179, 179, 193, 193, 201, 201, 231, 231, 232, 232, 241, 241, 258, 258, 274, 274, 281, 281, 289, 289, 305, 305], "q = (1/2, 1/2, 1/2)": [76, 76, 82, 82, 96, 96, 106, 106, 126, 126, 138, 138, 159, 159, 179, 179, 197, 197, 202, 202, 223, 223, 239, 239, 248, 248, 252, 252, 265, 265, 283, 283, 284, 284, 305, 305]}, "dispersion_cm-1": {"(ζ, 0, 0)": {"ζ = 0": [0, 0, 0, 71, 75, 76, 80, 94, 117, 118, 127, 128, 136, 138, 148, 167, 177, 185, 197, 197, 205, 209, 228, 231, 234, 238, 245, 250, 255, 264, 278, 286, 299, 305, 310, 335], "ζ = 1/4*": [31, 31, 43, 73, 74, 81, 87, 90, 117, 119, 126, 131, 136, 137, 145, 162, 176, 186, 195, 196, 201, 213, 219, 232, 232, 240, 243, 249, 256, 265, 281, 286, 300, 307, 312, 337], "ζ = 1/2": [49, 51, 58, 69, 69, 82, 88, 100, 117, 119, 123, 135, 136, 136, 141, 158, 175, 188, 193, 195, 195, 213, 215, 224, 233, 244, 246, 249, 257, 263, 284, 286, 303, 307, 314, 340]}, "(0, ζ, 0)": {"ζ = 0": [0, 0, 0, 70, 75, 76, 80, 94, 117, 118, 125, 132, 136, 138, 148, 167, 185, 188, 190, 197, 204, 209, 221, 231, 234, 238, 245, 250, 255, 274, 281, 286, 299, 305, 312, 324], "ζ = 1/4*": [56, 64, 75, 78, 80, 94, 108, 113, 118, 118, 131, 132, 136, 157, 168, 183, 187, 189, 203, 213, 215, 219, 224, 225, 231, 238, 253, 256, 260, 273, 278, 278, 281, 296, 304, 324], "ζ = 1/2": [72, 72, 84, 84, 91, 91, 109, 109, 128, 128, 136, 136, 151, 151, 179, 179, 196, 196, 209, 209, 229, 229, 236, 236, 244, 244, 251, 251, 267, 267, 279, 279, 290, 290, 305, 305]}, "(0, 0, ζ)": {"ζ = 0": [0, 0, 0, 70, 75, 76, 80, 94, 117, 118, 128, 128, 136, 144, 148, 167, 177, 185, 189, 197, 197, 214, 229, 231, 234, 238, 245, 250, 252, 255, 279, 286, 299, 305, 305, 339], "ζ = 1/4*": [28, 29, 52, 65, 68, 76, 84, 98, 114, 116, 127, 130, 131, 139, 148, 167, 178, 183, 192, 196, 197, 215, 226, 231, 232, 240, 242, 247, 248, 268, 276, 284, 298, 303, 309, 339], "ζ = 1/2": [46, 52, 52, 55, 76, 86, 87, 99, 111, 114, 127, 128, 129, 132, 148, 164, 179, 182, 194, 197, 204, 216, 216, 231, 232, 237, 244, 245, 254, 259, 281, 288, 293, 302, 312, 340]}}, "density_of_states": {"bin_width_cm-1": 20, "percent_of_modes": [0, 0, 2, 7, 9, 7, 10, 5, 3, 9, 9, 9, 9, 7, 7, 6, 1]}, "mean_frequency_cm-1": 187, "mean_frequency_by_element_cm-1": {"La": 111, "Cu": 123, "Mg": 211, "S": 226}, "debye_temperature_of_the_mean_frequency_K": 359, "widest_gap_cm-1": 0, "zero_point_energy_meV_per_atom": 34.8, "vibrational_free_energy_meV_per_atom": {"50 K": 34, "100 K": 31, "200 K": 14, "298 K": -13, "600 K": -139, "1000 K": -365}, "vibrational_entropy_J_per_K_mol_atoms": {"50 K": 2.8, "100 K": 9.7, "200 K": 22.2, "298 K": 31.1, "600 K": 47.8, "1000 K": 60.4}, "isochoric_heat_capacity_J_per_K_mol_atoms": {"50 K": 6.0, "100 K": 14.3, "200 K": 21.1, "298 K": 23.1, "600 K": 24.5, "1000 K": 24.8}, "isochoric_specific_heat_at_298_K_J_per_g_K": 0.429, "mean_on_site_force_constant_N_per_m": {"La": 121, "Cu": 69, "Mg": 69, "S": 104}, "rms_displacement_along_one_axis_at_298_K_Å": {"La": 0.085, "Cu": 0.113, "Mg": 0.102, "S": 0.089}, "rms_displacement_along_one_axis_at_0_K_Å": {"La": 0.036, "Cu": 0.051, "Mg": 0.06, "S": 0.052}, "rms_displacement_by_axis_at_298_K_Å": {"La": {"a": 0.089, "b": 0.072, "c": 0.087}, "Cu": {"a": 0.126, "b": 0.111, "c": 0.096}, "Mg": {"a": 0.101, "b": 0.104, "c": 0.103}, "S": {"a": 0.093, "b": 0.086, "c": 0.088}}}, "ground_state": {"method": "r²SCAN", "program": "dft", "energy_above_hull_meV_per_atom": 38, "magnetic_order": "none"}, "notes_on_the_results": {"notes": ["The zone's boundary is listed only where a wave doubles the cell. The softest mode there has 53% of its kinetic energy on Cu and 34% on S. Cu moves furthest.", "The spectrum has no gap wider than 6 cm⁻¹."]}, "run_times": {"this_property": ["r²SCAN single point, 25 runs (12 atoms, 96 k-points): 21 to 41 s each on 4 vCPUs, summing to 14 min.", "r²SCAN single point, 72 runs (24 atoms, 48 k-points): 11 to 28 s each on 16 vCPUs (AMD EPYC), summing to 25 min.", "r²SCAN DFPT permittivity and Born charges with their ground state (12 atoms, 100 k-points, further k-points of its own for the field's response): 48 s on 16 vCPUs (AMD EPYC).", "phonopy, phonon spectrum and thermal properties from given force constants (12 atoms): 3 s on 4 vCPUs (AMD EPYC).", "phonopy, phonon density of states from given force constants (12 atoms): 2 s on 4 vCPUs (AMD EPYC).", "phonopy, phonon dispersion from given force constants (12 atoms): 1 s on 4 vCPUs (AMD EPYC).", "Together these used 7.7 vCPU-hours."]}}